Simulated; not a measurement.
{"formula": "BaSrMgS3", "space_group": "Pnma", "property": "refractive index and optical absorption", "method": {"name": "r²SCAN+rVV10 by independent particles, moved to HSE06's gap, without excitons, local fields, phonons or spin–orbit coupling", "program": "dft", "known_error": "In our tests on 54 crystals with direct gaps over 1.2 eV, it missed the refractive index measured below the gap by 3% on average, while Abbe numbers were about a quarter too high, and absorption near the edge was often only half the measured."}, "notes": ["The onsets share the error of HSE06's gap. In our tests on 150 semiconductors to which it gave 1 to 4 eV, HSE06 missed the measured gap by 0.3 eV on average, and was up to about 1 eV too narrow in ionic ones.", "The remaining notes are on the crystal's structure and ground state.", "The gap in r²SCAN+rVV10 is typically 20 to 30% too narrow, by our tests."], "structure": {"cell": {"a": 8.748, "b": 4.291, "c": 16.432}, "sites": [["Ba", "4c", 0.0827, 0.25, 0.2098], ["Sr", "4c", 0.2334, 0.25, 0.9541], ["Mg", "4c", 0.1175, 0.25, 0.6259], ["S", "4c", 0.0128, 0.25, 0.4049], ["S", "4c", 0.179, 0.25, 0.7725], ["S", "4c", 0.3689, 0.25, 0.5639]], "relaxed_in": "r²SCAN+rVV10", "starting_structure": "a calculated one from the Open Quantum Materials Database"}, "values": {"refractive_index_at_long_wavelengths": 2.13, "electronic_permittivity": 4.55, "refractive_index_at_589_nm": 2.21, "refractive_index_at_589_nm_by_polarisation": {"along a": 2.21, "along b": 2.22, "along c": 2.21}, "birefringence_at_long_wavelengths": 0.012, "birefringence_at_589_nm": 0.011, "abbe_number": 20, "onset_of_direct_absorption_at_1_per_μm_eV": 3.68, "onset_above_band_gap_eV": 0.38, "onset_of_direct_absorption_at_10_per_μm_eV": 4.53, "direct_absorption_at_589_nm_per_μm": 0, "efficiency_of_an_ideal_solar_cell_0.5_μm_thick_by_direct_absorption_percent": 0.5}, "ground_state": {"method": "r²SCAN+rVV10", "program": "dft", "energy_above_hull_meV_per_atom": 43, "magnetic_order": "none"}, "notes_on_the_results": {"notes": ["Every transition is moved up by 0.59 eV, which makes the least direct gap 3.29 eV, as in HSE06. That is also its band gap.", "The transition across r²SCAN+rVV10's least direct gap, at Γ, is forbidden or nearly so: its Kane energy 2|p|²/m is under 0.01 eV. The first transition at that point whose mean Kane energy is 1 eV or more lies 0.34 eV higher.", "Direct absorption that is under 1 per μm, but can still matter in a thick piece, begins at the least direct gap of 3.29 eV.", "Some polarisation reaches 1 per μm at 3.65 eV, and at 3.88 eV all of them do, a spread of 0.23 eV. By axis, it is first reached at 3.65 eV along a, 3.65 eV along b and 3.88 eV along c.", "Up to 10 eV, the mean ε₂, smoothed by 0.1 eV, has a peak of 8.6 at 6.9 eV."]}, "run_times": {"this_property": ["HSE06 single point with band energies (24 atoms, 24 k-points, bands at 3 k-points): 39 s on 32 vCPUs (AMD EPYC).", "r²SCAN+rVV10 single point with independent-particle optics (24 atoms, 30 k-points, 248 bands, k·p interpolation between the k-points): 2.6 min on 4 vCPUs (AMD EPYC).", "r²SCAN+rVV10 single point with independent-particle optics (24 atoms, 30 k-points, 1 k-point for the optics, 89 empty bands): 57 s on 4 vCPUs (AMD EPYC).", "Together these used 35 vCPU-minutes."]}}